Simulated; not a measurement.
{"formula": "BiSe2", "space_group": "C2/m", "property": "point defect", "of": {"defect": "N on Se's site", "site": ["Se", "4i", 0.4181, 0, 0.0426]}, "method": {"name": "HSE06 supercell at one k-point, with the atoms held where r²SCAN+rVV10 left them after a search in PBEsol, and corrected for its size", "program": "VASP 6.6.1, with our DFT code for the band gap and the permittivities, and pydefect 0.10.1 for the correction"}, "notes": ["Charges from +3 to −1 were calculated, in a supercell of 48 atoms whose images lie 10.9 Å apart. There, at one mean-value k-point, away from Γ, VASP relaxed 17 defect structures with PBEsol, and then, with r²SCAN+rVV10, the best at each charge that the defect held. A relaxation stops, often at its first step in the second functional, once it is predicted to gain under 4 meV more in the first or 8 meV in the second, and that gain is counted. One that runs out of steps may have up to 50 meV left. The size correction (after Kumagai and Oba) uses a static permittivity of 16 to 101 by axis, from our DFT code's perturbation theory with r²SCAN. That functional gives this crystal a direct gap of only 0.54 eV, so the permittivity is a rough one, from a coarse k-mesh that avoids the points of high symmetry. Of two sites it is on the one that is lowest at a charge of −1, by 0.14 eV in PBEsol. Its other charges were started only there, and on another site its levels may differ.", "Only the nearest neighbours are listed, so longer bonds may be left out.", "The remaining notes are on the crystal's structure and ground state.", "A crystal with this formula and space group has been made, but this one began from another, predicted structure, and needn't have the same arrangement of atoms.", "The ground state's two gaps alone don't show whether spin–orbit coupling has inverted the bands.", "Without spin–orbit coupling, the gap in r²SCAN+rVV10 of a compound of Pb, Bi or Po can be far wider than the real one, as it is in PbTe and Bi₂Te₃.", "With spin–orbit coupling a gap in r²SCAN+rVV10 is usually too narrow, unless the bands are inverted, so it needn't be nearer the real one than the gap without."], "caution": "Some of these results are doubtful; see the notes after them.", "structure": {"cell": {"a": 10.944, "b": 4.174, "c": 9.276, "beta": 127.7}, "sites": [["Bi", "4i", 0.0419, 0, 0.3251], ["Se", "4i", 0.3126, 0, 0.3795], ["Se", "4i", 0.4181, 0, 0.0426]], "relaxed_in": "r²SCAN+rVV10", "starting_structure": "a calculated one from the Alexandria database"}, "values": {"host_band_gap_eV": 0.79, "further_charges_may_be_stable": true}, "ground_state": {"method": "r²SCAN+rVV10", "program": "our DFT code", "energy_above_hull_meV_per_atom": 41, "magnetic_order": "none"}, "notes_on_the_results": {"notes": ["VASP then ran HSE06 on five of the defect's structures and on the perfect cell, with the atoms held. Those are the states that were stable in r²SCAN or might become so, and the hybrid hasn't tested any other charge. The valence-band top is the perfect cell's highest level, moved by r²SCAN's step from its k-point to the true top, and the gap of 0.8 eV is HSE06's by our DFT code. These values leave out spin–orbit coupling, which narrows the ground state's gap by 0.36 eV.", "As the Fermi level rises through the gap, the defect's charge goes from +3 to +2, then +1, then −1. (+3/+2) lies 0.23 eV above the valence-band top and 0.56 eV below the conduction-band bottom. (+2/+1) lies 0.25 eV above the valence-band top and 0.54 eV below the conduction-band bottom. (+1/−1) lies 0.40 eV above the valence-band top and 0.39 eV below the conduction-band bottom. It takes more than one electron at once, but there the charge 0 lies 0.01 eV higher, so near that a negative U isn't shown.", "Counting from the valence-band top, the study from r²SCAN+rVV10's energies, in the same gap, has (+3/+2) at 0.14 eV; (+2/+1) at 0.19 eV; (+1/0) at 0.25 eV; (0/−1) at 0.29 eV.", "At a charge of −1, it has 1 Se at 1.87 Å and 1 Bi at 2.27 Å, where Se had 1 Se at 2.36 Å, and lies 0.6 Å off the site. At a charge of +1, it has 1 Se at 1.80 Å, where Se had 1 Se at 2.36 Å, and lies 0.5 Å off the site, and 2 Se atoms have moved 0.9 to 1.0 Å towards the defect's site. At a charge of +2, with one unpaired electron and 72% of the atoms' spin on one N and one Se, it has 1 Se at 1.75 Å, where Se had 1 Se at 2.36 Å, and lies 0.6 Å off the site, and 2 Se atoms have moved 0.9 to 1.2 Å towards the defect's site. At a charge of +3, it has 1 Se at 1.71 Å, where Se had 1 Se at 2.36 Å, and lies 0.8 Å off the site, and one Se atom has moved 1.4 Å off its site.", "At a charge of +2, HSE06 leaves a force of 0.7 eV/Å, net of any in the perfect cell, on an atom, so that state might gain up to some tenths of an eV by relaxing.", "That near the valence-band top, and at so high a charge, (+3/+2) and (+2/+1) may not lie in the gap at all, given the error of the correction for the cell's size.", "The charge +2 is stable by only 0.01 eV, which is within this method's error, so it may not be stable at all.", "The remaining notes are on the crystal's structure and ground state.", "Another structure of this formula, one from the Materials Project in space group C2/m too but with its atoms arranged differently, lies 26 meV per atom below the crystal."], "on_the_method": {"known_error": "Only two deep acceptors' levels were checked, which were 0.06 and 0.13 eV deeper than measured."}}, "run_times": {"this_property": ["Our DFT code, r²SCAN single point, 2 runs (6 atoms): 7 s (72 k-points) and 15 s (240 k-points) on 4 vCPUs (AMD EPYC).", "Our DFT code, r²SCAN single point with band energies (6 atoms, 160 k-points, bands at 226 k-points): 12 s on 16 vCPUs (AMD EPYC).", "Our DFT code, r²SCAN single point with band energies, 2 runs (6 atoms, 160 k-points): 14 s (bands at 60 k-points) and 18 s (bands at 101 k-points) on 4 vCPUs (AMD EPYC).", "Our DFT code, HSE06 single point with band energies (6 atoms, 108 k-points, bands at 9 k-points): 2.4 min on 16 vCPUs (Intel Xeon).", "Our DFT code, r²SCAN single point with band energies (6 atoms, 135 k-points, bands at 4 k-points): 14 s on 4 vCPUs (Intel Xeon).", "Our DFT code, r²SCAN DFPT permittivity and Born charges with their ground state (6 atoms, 60 k-points): 2.0 min on 16 vCPUs (Intel Xeon).", "Our DFT code, r²SCAN DFPT Γ-point phonons with their ground state (6 atoms, 60 k-points): 3.4 min on 16 vCPUs (Intel Xeon).", "pydefect, finite-size charge corrections, 22 runs: 2 to 4 s each on 4 vCPUs, summing to 52 s.", "Its runs, timed or not, include those on the perfect crystal, and the semilocal search for the defect's structures."]}}